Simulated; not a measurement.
{"material": "amorphous SiO₂/largely crystalline HfO₂ with an oxide layer of 75% Yb and 25% In", "family": "dipole layers between amorphous silica and largely crystalline hafnia", "design": {"dopant": "Yb", "codopant": "In", "share": 25}, "added_cations_1e14_per_cm2": {"In": 1.81, "Yb": 5.44}, "method": "Learned potentials made this structure. NEP89 quenched the two films, and PET-MAD relaxed them, and then, with every mass set to 25 u, melted the middle of the stack at 5000 K, held it at 3200 K for 4.5 ps, cooled it to 1400 K in 9 ps and then to 100 K, and relaxed it. r²SCAN in VASP at 420 eV (PAW, Γ point, dipole correction) then relaxed it for up to 12 steps, towards 0.12 eV/Å. Atoms tagged 0 stayed where the potentials put them, and those tagged 2 moved as one body. A threshold shift is the vacuum step of a blank, which is the same stack with a layer of HfO₂, less this stack's. The learned potential is poor for open 4f shells, so it melted Lu in place of Yb, and only the DFT relaxation tells the two apart. There Yb is trivalent, with its 4f electrons held in the core, so their levels are left out of the gap. Our DFT code has no PAW file of Eu, Gd or Yb with 4f in the core, so VASP calculated these cells. The undoped ones are our DFT code's.", "check_against_measurements": "This method missed its check: for six elements, differences between mean shifts were 0.32 V off, where 0.25 was allowed and predicting no change gives 0.44. That supports a large change's direction, and not its size. The other quantities are unchecked. No measured shift was compared for In. No measured shift was compared for Yb.", "limits": "There is no silicon channel, gate metal or fixed charge, and the layer was put at the interface by hand. The potentials have no explicit long-range electrostatics. PET-MAD's energies favour large dipoles more than r²SCAN's do, so it probably exaggerates differences between layers. The slab's free faces can set its gap. The melt's height is fixed by an assumed volume for each oxide, which the added thickness mostly repeats.", "note": "This is one small glass. Its step scatters from glass to glass by 0.6 to 1.2 V, depending on the layer, so only the mean of many is a prediction. A state's shares are of its weight inside VASP's PAW spheres, and another division would give other shares.", "zero_of_the_shifts": "The blank only adds HfO₂ to HfO₂, which should shift nothing, yet its vacuum step lies 0.26 ± 0.05 V from that of the stack with no layer, for an unknown cause. So the zero of these shifts is unsure by about that much, and those from the blank were mostly more negative than the measured ones. This layer's mean shift is negative from the blank and positive from the stack with no layer, so the calculation doesn't show which way it moves a threshold.", "threshold_shift_of_all_cells_V": {"mean": -0.165, "standard_error": 0.072, "cells": 125, "mean_from_the_stack_with_no_layer": 0.103}, "r2SCAN": {"vacuum_step_hafnia_less_silica_eV": -3.051, "slab_gap_eV": 2.758, "highest_filled_state_shares": {"O": 0.9, "Si": 0.0, "Hf": 0.0, "Yb": 0.1, "In": 0.0}, "lowest_empty_state_shares": {"O": 0.39, "Si": 0.02, "Hf": 0.09, "Yb": 0.08, "In": 0.42}, "threshold_shift_V": 1.774, "largest_force_left_eV_per_angstrom": 0.466, "dopants": {"In": {"effective_coordination_number": 4.75, "oxygen_bond_angstrom": 2.181, "share_of_its_oxygens_on_Si": 0.5, "share_of_its_oxygens_on_Hf": 0.5}, "Yb": {"effective_coordination_number": 4.57, "oxygen_bond_angstrom": 2.146, "share_of_its_oxygens_on_Si": 0.7, "share_of_its_oxygens_on_Hf": 0.43}}, "Si_O_Si_bridges": 38, "oxygens_on_one_Si": 20, "O_O_bonds": 0}, "structure_from_the_learned_potentials": {"cell_angstrom": [10.5, 10.5, 29.0], "elements": "O O O O O O Si O Si Si Si O O O O O Si Si Si O O O O O O Si Si Si O O O Si O O O O Si O O O O Si O O O O Si Si O O Si Si O O Si O O O O O Si Si Si Si O O O Si O O O Si O O Hf O O Hf Hf Hf O O O Hf O O O O Hf O O O Hf O O Hf O O O O Hf O Hf O O Hf O O O O O O Hf Hf Hf O Hf Hf O O O Hf Hf O Hf O O O Hf O Hf O O O O O O O O Hf Hf O O Hf O O O O O Yb O Yb Yb O Yb In O O O O In O Yb Yb", "tags": "01000110010010111010110110011101111010000110111101110000110000011010101022221112112112212212212122211122122221112211111112221112121121212122221111111111111111111111", "positions_angstrom": [[2.609, 7.785, 8.218], [5.97, 7.821, 11.429], [5.663, 5.964, 8.435], [4.306, 8.141, 6.27], [8.296, 1.01, 6.106], [8.507, 8.697, 11.623], [9.382, 9.991, 12.048], [8.242, 5.737, 7.43], [5.286, 4.387, 8.368], [10.206, 3.856, 12.013], [10.488, 8.053, 6.384], [6.395, 3.799, 7.359], [3.761, 2.657, 11.794], [2.153, 3.563, 5.65], [5.31, 3.69, 9.814], [1.218, 9.701, 9.442], [1.673, 5.777, 11.104], [8.825, 5.439, 5.943], [1.274, 8.126, 9.062], [3.838, 4.085, 7.707], [5.018, 1.057, 10.211], [2.954, 6.06, 12.044], [0.274, 1.742, 5.939], [6.384, 2.511, 11.938], [0.252, 9.284, 12.593], [6.728, 1.001, 6.436], [0.624, 3.317, 6.184], [1.77, 9.314, 13.073], [7.758, 7.127, 9.652], [9.813, 0.415, 10.767], [6.477, 1.127, 8.064], [5.837, 0.155, 9.191], [0.421, 5.338, 12.071], [6.974, 9.745, 9.886], [5.578, 4.359, 15.391], [6.797, 8.0, 7.454], [0.784, 3.452, 9.363], [1.538, 8.068, 5.866], [9.853, 0.628, 8.134], [2.889, 5.972, 6.194], [6.051, 10.086, 6.012], [9.391, 7.301, 15.647], [1.201, 1.873, 9.51], [4.785, 4.361, 5.29], [1.964, 0.152, 14.006], [1.816, 4.57, 9.974], [5.116, 2.52, 10.96], [0.273, 0.524, 9.473], [9.567, 6.902, 5.646], [9.985, 3.576, 10.395], [8.974, 9.984, 16.445], [7.265, 8.332, 10.658], [9.976, 4.324, 5.614], [4.895, 9.647, 8.334], [7.15, 6.618, 8.247], [6.222, 2.207, 5.453], [9.923, 6.551, 14.33], [1.236, 7.159, 10.343], [7.487, 4.775, 5.18], [0.604, 3.731, 7.738], [3.409, 4.463, 6.172], [5.507, 8.925, 7.016], [6.265, 3.812, 5.739], [4.794, 2.928, 15.589], [9.098, 9.621, 18.034], [0.049, 7.833, 8.035], [8.633, 0.406, 13.132], [2.859, 7.511, 6.634], [3.691, 10.388, 16.322], [9.984, 9.557, 6.034], [5.361, 5.214, 18.245], [9.77, 0.587, 6.527], [8.906, 3.669, 21.805], [1.913, 8.92, 21.812], [7.156, 10.333, 22.291], [3.656, 1.274, 23.82], [0.11, 4.702, 20.022], [3.652, 0.872, 18.163], [1.876, 3.286, 19.706], [5.408, 2.421, 23.393], [0.423, 4.844, 16.172], [6.076, 7.578, 17.164], [3.661, 8.965, 23.771], [0.141, 0.745, 18.496], [8.747, 8.753, 15.429], [1.909, 6.198, 22.003], [7.159, 6.524, 23.815], [1.962, 4.597, 18.215], [7.158, 5.083, 22.289], [1.908, 3.67, 21.808], [1.81, 1.865, 18.132], [5.411, 3.667, 21.806], [3.657, 10.333, 22.294], [9.194, 6.984, 18.874], [8.908, 8.918, 21.809], [7.318, 6.155, 18.303], [0.159, 6.524, 23.817], [5.406, 0.946, 22.005], [7.158, 1.275, 23.815], [8.808, 4.574, 18.083], [0.141, 5.68, 18.094], [1.538, 7.01, 18.95], [8.907, 2.421, 23.39], [3.659, 3.716, 23.765], [3.916, 7.741, 19.391], [1.91, 7.669, 23.395], [1.908, 0.948, 22.004], [0.157, 1.276, 23.818], [3.66, 6.522, 23.816], [3.185, 6.385, 16.418], [5.066, 7.96, 14.496], [3.596, 4.885, 20.184], [0.158, 10.335, 22.293], [3.658, 5.083, 22.289], [8.722, 8.714, 19.774], [8.985, 1.83, 18.088], [5.362, 3.696, 19.657], [3.391, 6.022, 18.439], [7.192, 4.852, 20.132], [5.476, 10.323, 18.131], [7.512, 0.163, 16.286], [5.409, 7.67, 23.391], [1.908, 2.421, 23.393], [0.157, 8.966, 23.768], [5.504, 9.053, 19.662], [3.65, 10.176, 20.082], [3.795, 2.365, 19.676], [8.908, 0.945, 22.003], [2.084, 8.739, 19.73], [5.406, 8.918, 21.806], [7.117, 1.986, 17.039], [7.234, 10.072, 20.217], [5.409, 6.195, 22.0], [6.891, 2.549, 19.074], [7.156, 8.966, 23.765], [0.243, 7.491, 16.594], [7.158, 3.717, 23.767], [4.907, 2.501, 17.253], [0.155, 3.717, 23.764], [0.158, 5.085, 22.29], [8.909, 7.67, 23.394], [8.909, 6.197, 22.003], [0.151, 9.797, 20.105], [8.846, 3.313, 19.635], [10.401, 0.24, 16.302], [1.986, 8.148, 14.295], [1.877, 9.872, 18.118], [0.114, 2.152, 19.997], [8.27, 6.265, 16.266], [9.17, 4.558, 15.035], [5.858, 1.756, 15.102], [4.269, 7.657, 12.462], [5.602, 9.448, 16.032], [2.965, 9.185, 12.047], [7.543, 2.104, 13.51], [5.184, 6.305, 15.691], [8.885, 3.841, 13.005], [8.101, 2.908, 15.659], [0.702, 2.836, 12.749], [6.938, 7.609, 19.675], [1.484, 6.297, 15.096], [3.323, 2.913, 15.013], [1.767, 9.641, 15.901], [2.515, 2.114, 13.265]]}, "structure_after_r2SCAN": {"cell_angstrom": [10.5, 10.5, 29.0], "elements": "O O O O O O Si O Si Si Si O O O O O Si Si Si O O O O O O Si Si Si O O O Si O O O O Si O O O O Si O O O O Si Si O O Si Si O O Si O O O O O Si Si Si Si O O O Si O O O Si O O Hf O O Hf Hf Hf O O O Hf O O O O Hf O O O Hf O O Hf O O O O Hf O Hf O O Hf O O O O O O Hf Hf Hf O Hf Hf O O O Hf Hf O Hf O O O Hf O Hf O O O O O O O O Hf Hf O O Hf O O O O O Yb O Yb Yb O Yb In O O O O In O Yb Yb", "tags": "01000110010010111010110110011101111010000110111101110000110000011010101022221112112112212212212122211122122221112211111112221112121121212122221111111111111111111111", "positions_angstrom": [[2.609, 7.785, 8.218], [5.944, 7.793, 11.398], [5.663, 5.964, 8.435], [4.306, 8.141, 6.27], [8.296, 1.01, 6.106], [8.48, 8.745, 11.63], [9.384, 10.048, 11.967], [8.242, 5.737, 7.43], [5.286, 4.387, 8.368], [10.015, 3.953, 11.884], [10.488, 8.053, 6.384], [6.395, 3.799, 7.359], [3.599, 2.777, 11.64], [2.153, 3.563, 5.65], [5.325, 3.715, 9.824], [1.226, 9.729, 9.421], [1.463, 5.81, 11.083], [8.825, 5.439, 5.943], [1.284, 8.163, 9.038], [3.838, 4.085, 7.707], [4.933, 1.085, 10.161], [2.565, 6.016, 12.327], [0.274, 1.742, 5.939], [6.189, 2.46, 11.991], [0.315, 9.381, 12.418], [6.728, 1.001, 6.436], [0.624, 3.317, 6.184], [1.881, 9.46, 12.705], [7.759, 7.15, 9.652], [9.786, 0.47, 10.691], [6.477, 1.127, 8.064], [5.804, 0.176, 9.186], [0.062, 5.479, 11.783], [6.921, 9.779, 9.934], [5.654, 4.649, 14.878], [6.797, 8.0, 7.454], [0.77, 3.442, 9.341], [1.538, 8.068, 5.866], [9.853, 0.628, 8.134], [2.889, 5.972, 6.194], [6.051, 10.086, 6.012], [9.533, 7.536, 15.182], [1.239, 1.884, 9.507], [4.785, 4.361, 5.29], [2.117, 0.3, 13.629], [1.748, 4.598, 10.005], [5.007, 2.534, 10.916], [0.29, 0.55, 9.437], [9.567, 6.902, 5.646], [9.923, 3.496, 10.313], [9.217, 10.288, 15.862], [7.247, 8.347, 10.65], [9.976, 4.324, 5.614], [4.895, 9.647, 8.334], [7.15, 6.618, 8.247], [6.222, 2.207, 5.453], [9.977, 6.648, 13.935], [1.314, 7.234, 10.356], [7.487, 4.775, 5.18], [0.604, 3.731, 7.738], [3.409, 4.463, 6.172], [5.507, 8.925, 7.016], [6.265, 3.812, 5.739], [4.941, 3.244, 15.306], [9.319, 9.918, 17.47], [0.049, 7.833, 8.035], [8.696, 0.514, 13.049], [2.859, 7.511, 6.634], [3.801, 10.582, 15.965], [9.984, 9.557, 6.034], [5.598, 5.642, 17.682], [9.77, 0.587, 6.527], [9.116, 3.946, 21.231], [2.123, 9.197, 21.238], [7.366, 10.611, 21.716], [3.866, 1.551, 23.245], [0.33, 5.014, 19.518], [3.787, 1.157, 17.732], [2.068, 3.589, 19.169], [5.618, 2.698, 22.819], [0.571, 5.072, 15.719], [6.185, 8.25, 16.98], [3.871, 9.242, 23.196], [0.334, 1.048, 17.976], [9.031, 9.024, 14.891], [2.119, 6.475, 21.428], [7.369, 6.802, 23.24], [2.167, 4.912, 17.71], [7.367, 5.36, 21.715], [2.118, 3.947, 21.234], [2.009, 2.17, 17.628], [5.621, 3.944, 21.232], [3.867, 10.61, 21.72], [9.43, 7.29, 18.409], [9.117, 9.195, 21.234], [7.583, 6.473, 17.951], [0.369, 6.801, 23.242], [5.616, 1.223, 21.43], [7.368, 1.552, 23.241], [9.053, 4.893, 17.573], [0.375, 6.0, 17.557], [1.75, 7.329, 18.423], [9.117, 2.698, 22.816], [3.869, 3.993, 23.19], [4.101, 8.044, 18.916], [2.12, 7.946, 22.82], [2.118, 1.225, 21.43], [0.367, 1.553, 23.243], [3.87, 6.8, 23.241], [3.368, 6.639, 15.935], [5.215, 8.225, 14.22], [3.838, 5.181, 19.625], [0.368, 10.612, 21.719], [3.868, 5.36, 21.714], [8.956, 9.048, 19.223], [9.139, 2.09, 17.666], [5.515, 3.986, 19.039], [3.554, 6.358, 17.925], [7.391, 5.167, 19.58], [5.776, 10.892, 17.574], [7.77, 0.479, 15.724], [5.619, 7.947, 22.816], [2.118, 2.698, 22.818], [0.367, 9.243, 23.194], [5.782, 9.281, 18.898], [3.898, 10.457, 19.474], [3.953, 2.659, 19.221], [9.118, 1.222, 21.428], [2.312, 9.027, 19.208], [5.616, 9.195, 21.231], [7.193, 2.067, 16.86], [7.427, 10.35, 19.624], [5.619, 6.472, 21.426], [7.116, 2.814, 18.804], [7.365, 9.244, 23.191], [0.374, 7.699, 16.142], [7.368, 3.995, 23.192], [5.143, 3.003, 17.01], [0.365, 3.994, 23.189], [0.368, 5.362, 21.716], [9.118, 7.947, 22.819], [9.119, 6.474, 21.428], [0.34, 10.131, 19.589], [9.075, 3.612, 19.114], [10.65, 0.556, 15.796], [2.184, 8.307, 13.914], [2.009, 10.18, 17.659], [0.328, 2.47, 19.463], [8.283, 6.641, 15.862], [9.192, 4.718, 14.82], [5.81, 1.857, 14.947], [4.2, 7.691, 12.36], [5.754, 9.938, 15.452], [3.048, 9.222, 11.662], [7.523, 2.168, 13.432], [5.483, 6.616, 15.477], [8.687, 3.931, 12.836], [7.97, 3.19, 15.469], [0.59, 3.192, 12.819], [7.214, 7.893, 19.307], [1.649, 6.288, 14.336], [3.431, 3.141, 14.845], [1.916, 9.727, 15.513], [2.426, 2.357, 13.184]]}, "run_times": ["melt and quench of 2 cells with the learned potential PET-MAD, 64 runs (164 atoms): 4,088 to 6,541 s each on 4 vCPUs (AMD EPYC).", "r²SCAN relaxation in VASP, 127 runs (164 atoms): 902 to 9,894 s each on 16 vCPUs (AMD EPYC, Intel Xeon).", "HSE06 single point in VASP, 4 runs (164 atoms): 1,234 to 2,274 s each on 16 vCPUs (AMD EPYC).", "r²SCAN relaxation in VASP, with no result as it passed its time limit: 24,004 s on 16 vCPUs (AMD EPYC)."]}